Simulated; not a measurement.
{"formula": "ScTi2N3", "space_group": "Immm", "property": "orbital make-up of the electronic states", "method": {"name": "r²SCAN, with Löwdin's projections of the states", "program": "our DFT code", "known_error": "In our tests on 61 crystals, our DFT code and VASP agreed within 0.05 eV on a centre and 1 point on a share nine times in ten, but another choice of orbitals often changes a share by 10 to 60% of itself, and typically moves a centre by 0.1 eV, or by 0.3 for an early metal's d and 0.7 for a metal's p."}, "notes": ["Our DFT code projects the states on free atoms' orbitals, made orthogonal by Löwdin's method, and our own script averages over energy, so counts and shares are approximate.", "A shell's centre is the mean energy of the middle 80% of its filled states, over all its element's atoms, and its marks are the means around their 10% and 90% points. Its count includes its share of the bonds, so a formally empty shell has one too.", "What a shell has below the lowest energy that is counted, as in the 2s bands of N, O and F, is left out, so its count can be short.", "Energies are from the Fermi level, and states are counted down to −12 eV. A shell may have gaps between its marks, so its centre is a mean and needn't be a level. Weight in a distant band can pull a mark far out, and the centre too.", "Densities of states are of both spins, and are converged to about 5%, except beside narrow peaks and in dips. Those at the Fermi level are averaged over about 0.1 eV, so beside a steep edge they take in its tail.", "The rest of the states lies in shells that aren't named, such as most elements' outer s, or in no orbital, as between the atoms. Most metals' empty p shells aren't projected on, so their neighbours' counts and shares take in part of that weight.", "The d shell of Sc is wide enough to take in part of the neighbours' states, so its weight in the filled states and at the Fermi level can be too high."], "values": {"filled_shells": {"Sc 3d": {"electrons_per_atom": 1.6, "centre_eV": -4.42, "lower_mark_eV": -6.6, "upper_mark_eV": -0.9}, "Ti 3d": {"electrons_per_atom": 2.4, "centre_eV": -3.95, "lower_mark_eV": -6.4, "upper_mark_eV": -0.4}, "N 2p": {"electrons_per_atom": 4.2, "centre_eV": -4.99, "lower_mark_eV": -6.6, "upper_mark_eV": -3.4}}, "states_at_the_fermi_level_per_eV_per_atom": 0.34, "mean_states_per_eV_per_atom_in_ranges_from_the_fermi_level": {"−1.5 to 0 eV": 0.2, "−0.3 to 0 eV": 0.32, "0 to 0.3 eV": 0.38, "0 to 1.5 eV": 0.6}, "shares_at_the_fermi_level_percent": {"Ti 3d": 74, "N 2p": 14, "Sc 3d": 10, "the rest": 2}, "states_at_the_fermi_level_per_eV_per_atom_of_its_element": {"Sc 3d": 0.21, "Ti 3d": 0.76, "N 2p": 0.095}}, "structure": {"cell": {"a": 3.044, "b": 4.321, "c": 9.139}, "sites": [["Sc", "2a", 0, 0, 0], ["Ti", "4i", 0, 0, 0.3344], ["N", "2d", 0.5, 0, 0.5], ["N", "4j", 0.5, 0, 0.1728]], "relaxed_in": "r²SCAN", "starting_structure": "a calculated one from the Alexandria database"}, "ground_state": {"method": "r²SCAN", "program": "our DFT code", "energy_above_hull_meV_per_atom": 18, "magnetic_order": "none"}, "notes_on_the_results": {"notes": ["Within 1.5 eV of the Fermi level the density of states, per eV and atom and averaged over about 0.1 eV, is highest (0.95) at +1.45 eV. Within 1.5 eV of the Fermi level it is lowest (0.082) at the lower end of that range."]}, "run_times": {"this_property": ["Our DFT code, r²SCAN single point with density of states (6 atoms, 12×12×12 k-mesh, 23×23×23 k-mesh for the density of states): 18 s on 16 vCPUs (AMD EPYC)."]}}